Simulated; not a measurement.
{"formula": "KLiZnS2", "space_group": "I-4m2", "property": "elastic stiffness", "method": {"name": "r²SCAN, from the stresses under strains of about 1% with the atoms relaxed, at 0 K", "program": "our DFT code", "known_error": "In our tests of r²SCAN on semiconductors and insulators without moments, the bulk modulus was typically 6% from the measured one (167 crystals), and the shear modulus 4%, mostly too high (57)."}, "notes": ["The constants are the independent ones, in Voigt's notation, with x along a and y in the plane of a and b.", "The first three moduli are a polycrystal's, as Hill's means of Reuss's and Voigt's bounds, and they give the sound speeds and the Debye temperature. The hydrostatic bulk modulus is a single crystal's, in the limit of zero pressure. The minimum conductivity is Cahill's estimate of what vibrations alone would carry in the same solid fully disordered, at high temperature, and isn't the crystal's.", "An elastically stable crystal can still have unstable vibrations.", "The remaining notes are on the crystal's structure and ground state.", "The gap in r²SCAN is typically 20 to 30% too narrow, by our tests."], "values": {"bulk_modulus_GPa": 33.8, "shear_modulus_GPa": 18.8, "young_modulus_GPa": 47.5, "poisson_ratio": 0.27, "elastically_stable": true, "elastic_constants_GPa": {"C11": 87.1, "C12": 9.0, "C13": 15.0, "C33": 56.3, "C44": 10.0, "C66": 23.1}, "density_g_per_cm3": 2.84, "hydrostatic_bulk_modulus_GPa": 33.4, "bulk_modulus_bounds_GPa": [33.4, 34.3], "shear_modulus_bounds_GPa": [16.1, 21.4], "universal_anisotropy_index": 1.7, "bulk_over_shear_modulus": 1.8, "young_moduli_along_x_y_z_GPa": [82.8, 82.8, 51.6], "linear_compressibilities_along_x_y_z_per_TPa": [8.33, 8.33, 13.3], "longitudinal_sound_speed_km_per_s": 4.55, "transverse_sound_speed_km_per_s": 2.57, "mean_sound_speed_km_per_s": 2.86, "debye_temperature_K": 311, "minimum_lattice_thermal_conductivity_W_per_m_K": 0.72}, "structure": {"cell": {"a": 3.939, "c": 13.222}, "sites": [["K", "2a", 0, 0, 0], ["Li", "2c", 0, 0.5, 0.25], ["Zn", "2d", 0, 0.5, 0.75], ["S", "4e", 0, 0, 0.3516]], "relaxed_in": "r²SCAN", "starting_structure": "a calculated one from the Materials Project"}, "ground_state": {"method": "r²SCAN", "program": "our DFT code", "energy_above_hull_meV_per_atom": 0, "magnetic_order": "none"}, "repeats": [{"of": "small strains", "report": ["VASP relaxed and strained the crystal again, in r²SCAN.", "Elastic constants in GPa (atoms relaxed under strains of about 1%, x along a and y in the plane of a and b): C₁₁ = 88.1, C₁₂ = 8.3, C₁₃ = 15.1, C₃₃ = 56.3, C₄₄ = 10.0, C₆₆ = 23.2.", "A polycrystal, by Hill's mean: bulk modulus 33.9 GPa, shear modulus 18.9 GPa, Young's modulus 47.8 GPa, Poisson's ratio 0.27.", "In our tests in r²SCAN, its moduli then differed from our DFT code's by 3 to 7%."], "run_times": {"this_calculation": ["The learned potential PET-OMat, finite-difference Hessian to precondition DFT's relaxation, 5 runs (5 atoms): 8 to 9 s each on 4 vCPUs (Intel Xeon), summing to 44 s."]}}], "run_times": {"this_property": ["Our DFT code, r²SCAN relaxation in a fixed cell for the elastic constants, 5 runs (5 atoms, 243 k-points): from 8 s (1 step) to 13 s (4 steps) on 4 vCPUs, summing to 56 s."]}}